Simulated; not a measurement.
{"formula": "NbCo2", "space_group": "Fd-3m", "property": "relaxed structure and ground state", "method": {"name": "r²SCAN+rVV10", "program": "dft", "in_general": "The crystal is relaxed with density functional theory in a plane-wave PAW code, using r²SCAN+rVV10, with spin. That is r²SCAN, a meta-GGA functional, with the nonlocal rVV10 term for dispersion forces. DFT starts from a learned potential's guess (PET-MAD or PET-OMat) where that lies near the starting structure, and from the starting structure too where the guess goes far. A few collinear magnetic orders are tried wherever a moment survives, and the relaxation keeps the starting symmetry unless such an order lowers it. All this is at 0 K, for perfectly ordered crystals, without zero-point energy, spin–orbit coupling or a Hubbard U.", "caveats": ["In our tests, without rVV10, r²SCAN made most magnetic metals' net moments too large, a few by over half. A weak moment can be several times too large, and even a large one may not be real.", "r²SCAN puts the magnetic metals Cr, Fe and Co too low in energy beside many of their compounds, so one that has been made can seem unstable, most of all where that element is among its competing phases. In our tests, the formation energies of CoSb, Co₂P, Zr₂Co, HfCo₂, FeGe, FeSi and Cr₃Si lay about 0.1 to 0.2 eV per atom above measured ones, but those of Pt's alloys with Cr or Fe (CrPt₃, FePt, FePt₃ and Fe₃Pt) lay about as far below."]}, "notes": ["r²SCAN puts the magnetic metals Cr, Fe and Co too low in energy beside many of their compounds, so one that has been made can seem unstable, most of all where that element is among its competing phases. In our tests, the formation energies of CoSb, Co₂P, Zr₂Co, HfCo₂, FeGe, FeSi and Cr₃Si lay about 0.1 to 0.2 eV per atom above measured ones, but those of Pt's alloys with Cr or Fe (CrPt₃, FePt, FePt₃ and Fe₃Pt) lay about as far below.", "In our tests, without rVV10, r²SCAN made most magnetic metals' net moments too large, a few by over half. A weak moment can be several times too large, and even a large one may not be real."], "values": {"volume_Å3_per_atom": 12.86, "density_g_per_cm3": 9.07, "formation_energy_eV_per_atom": -0.073, "cohesive_energy_eV_per_atom": 5.66, "band_gap_eV": 0.0, "magnetic_order": "ferromagnetic", "net_spin_moment_μB_per_formula_unit": 3.31, "largest_atomic_spin_moment_μB": 1.59}, "structure": {"origin_choice": 2, "cell": {"a": 6.758}, "sites": [["Nb", "8a", 0.125, 0.125, 0.125], ["Co", "16d", 0.5, 0.5, 0.5]], "relaxed_in": "r²SCAN+rVV10", "starting_structure": "a measured one from the Crystallography Open Database", "before_relaxation": {"space_group": "Fd-3m", "origin_choice": 2, "cell": {"a": 6.774}, "sites": [["Nb", "8a", 0.125, 0.125, 0.125], ["Co", "16d", 0.5, 0.5, 0.5]]}}, "measured": ["Measured at an unlisted temperature: a = 6.774 Å (Pargeter and Hume-Rothery, Journal of the Less-Common Metals 12, 366, 1967; COD 1525052). The relaxed volume is 0.7% smaller."], "notes_on_the_results": {"notes": ["Relaxed NbCo₂: space group Fd-3m, 6 atoms in the primitive cell, 12.86 Å³ per atom, 9.07 g/cm³", "Neighbours: Nb has 12 Co at 2.80 Å and 4 Nb at 2.93 Å. Co has 6 Co at 2.39 Å and 6 Nb at 2.80 Å [icosahedron].", "Formation energy: −0.073 eV per atom, from bcc Nb (space group Im-3m) and ferromagnetic fcc Co (space group Fm-3m, lower in r²SCAN+rVV10 than its usual form).", "Cohesive energy: 5.66 eV per atom, from free atoms. The elements' own are Nb 6.77, Co 4.99. The calculated values leave out spin–orbit coupling, which lowers the cohesive energy of this crystal by 0.09 eV per atom, to 5.57. That estimate has only the changes in the elements' own cohesive energies.", "Magnetism: ferromagnetic, with a net moment of 3.31 μB per formula unit (μ₀M = 1.000 T). The moments within atomic spheres, whose radii are about 0.4 of each atom's shortest bond and so grow with it, are Nb 0.28, Co 1.59 μB.", "This is the lowest state found from six collinear starts. On the structure relaxed from parallel spins, rougher runs with fewer k-points give the states these energies in meV per Co, by the share of Co–Co pairs that are opposed: parallel, 0; 1/4 at 2.39 Å and half at 4.14 Å, +85; 2/3 at 2.39 Å and 2/3 at 4.14 Å (1.3 μB on Co), +107; 2/3 at 2.39 Å and 1/3 at 4.14 Å, +107. With each relaxed and with the full k-points, the best other state lies 66 meV per Co higher. The list leaves out further states, from +116 up.", "Band gap (r²SCAN+rVV10): none, so it is a metal. The density of states at the Fermi level, averaged over about 0.1 eV, is 0.67 per eV per atom. Its spin polarisation is 7%, in favour of the majority spin."]}, "run_times": {"this_calculation": ["r²SCAN+rVV10 single point, 8 runs: from 4 s (6 atoms, 5×5×5 k-mesh, spin-polarised) to 28 s (6 atoms, 11×11×11 k-mesh, spin-polarised) on 4 vCPUs (AMD EPYC), summing to 1.9 min.", "r²SCAN+rVV10 single point, 3 runs (spin-polarised): from 9 s (6 atoms, 1,152 k-points) to 16 s (12 atoms, 256 k-points, light settings) on 16 vCPUs (AMD EPYC), summing to 38 s.", "r²SCAN+rVV10 relaxation (6 atoms, 8×8×8 k-mesh, spin-polarised, 5 steps): 28 s on 4 vCPUs (AMD EPYC).", "r²SCAN+rVV10 relaxation, 2 runs (spin-polarised, 7 steps): 14 s (6 atoms, 8×8×8 k-mesh) and 14 s (12 atoms, 256 k-points) on 16 vCPUs.", "r²SCAN+rVV10 single point with band energies (6 atoms, 11×11×11 k-mesh, bands at 108 k-points, spin-polarised): 6 s on 16 vCPUs (AMD EPYC).", "Together these used 29 vCPU-minutes."]}}